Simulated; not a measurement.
{"formula": "Nb5V3S20", "space_group": "Cm", "property": "magnetic moments under pressure", "method": {"name": "r²SCAN+rVV10, from cells of slightly less and more volume with the shape and atoms relaxed, at 0 K", "program": "dft", "known_error": "In our tests of r²SCAN on three strongly magnetic metals, the net moment's fall with pressure was within 12% of the measured one in two of them, but three times too small in YFe₂, and in 29 crystals whose d ln m/d ln V was 1 or more, another meta-GGA found no magnetic order in half, and typically differed by a factor of two in the rest."}, "notes": ["Its molecules, chains or layers are only weakly bound to one another, so the modulus, and any slope per GPa, is rough.", "The remaining notes are on the crystal's structure and ground state.", "r²SCAN+rVV10 can give a metal moments that are too large, or that the real one lacks, and can choose the wrong order."], "caution": "Some of these results are doubtful; see the notes after them.", "values": {"log_moment_slope_with_log_volume": 0.9, "hydrostatic_bulk_modulus_GPa": 34.1}, "structure": {"cell": {"a": 17.664, "b": 6.732, "c": 10.134, "beta": 116.93}, "sites": [["Nb", "2a", 0.0008, 0, -0.0004], ["Nb", "2a", 0.133, 0, 0.5534], ["Nb", "2a", 0.5, 0, 0], ["Nb", "4b", 0.4159, 0.249, 0.2753], ["V", "2a", 0.6303, 0, 0.5452], ["V", "4b", 0.2916, 0.2672, 0.7397], ["S", "2a", 0.0193, 0, 0.2698], ["S", "2a", 0.217, 0, 0.8049], ["S", "2a", 0.297, 0, 0.1573], ["S", "2a", 0.352, 0, 0.3837], ["S", "2a", 0.3835, 0, 0.7322], ["S", "2a", 0.5209, 0, 0.2741], ["S", "2a", 0.7118, 0, 0.7988], ["S", "2a", 0.7975, 0, 0.1576], ["S", "2a", 0.853, 0, 0.3839], ["S", "2a", 0.888, 0, 0.7247], ["S", "4b", 0.0303, 0.2524, 0.548], ["S", "4b", 0.0642, 0.2506, 0.8924], ["S", "4b", 0.1191, 0.2504, 0.1189], ["S", "4b", 0.2067, 0.2534, 0.4821], ["S", "4b", 0.3967, 0.2508, 0.0041]], "relaxed_in": "r²SCAN+rVV10", "starting_structure": "a calculated one from the Materials Project"}, "ground_state": {"method": "r²SCAN+rVV10", "program": "dft", "energy_above_hull_meV_per_atom": 0, "magnetic_order": "antiferromagnetic"}, "notes_on_the_results": {"notes": ["Those differ slightly, which adds to the error of any difference between the runs, and can by itself fail a check.", "With 2% less and more volume (steps of 0.02 in ln V), and the shape and atoms relaxed, in the same magnetic order, the pressure changes by +0.76 and −0.60 GPa, which is a bulk modulus of 34.1 GPa. Each 1% of volume changes a by 0.55%, b by 0.13% and c by 0.54%, and the angles too.", "The integral of the spin density's size, which is 0.27 μB per atom, changes by −1.90% when squeezed and by +1.71% when stretched, so d ln m/d ln V is 0.90.", "The remaining notes are on the crystal's structure and ground state.", "The ground state's bands, in r²SCAN+rVV10, touch or overlap only slightly, and that functional can close a real gap."]}, "run_times": {"this_property": ["r²SCAN+rVV10 relaxation in a fixed cell, 8 runs (56 atoms, 96 k-points, spin-polarised): from 72 min (6 steps) to 2.0 h (9 steps) on 16 vCPUs (AMD EPYC), summing to 14 h.", "r²SCAN+rVV10 relaxation in a fixed cell (56 atoms, 96 k-points, spin-polarised, 3 steps): 7.2 min on 16 vCPUs (AMD EPYC).", "Together these used 218 vCPU-hours."]}}